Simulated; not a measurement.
{"formula": "Pt5AgSi", "space_group": "P4/mmm", "property": "surface energy and work function", "of": {"face": "(1 0 1)", "termination": "half a plane of Pt, with Pt at 0.70 Å and Pt at 1.02 Å beneath it as cut"}, "method": {"name": "r²SCAN on a slab", "program": "dft", "known_error": "In our r²SCAN tests, work functions were 0.2 eV too low on average and up to 0.7 (37 faces of 16 crystals), and five elements' mean surface energies within 21% of measurement; compounds' are untested."}, "notes": ["The surface stress is rough: in our test on one face of a metal, it went from 0.8 to 1.9 N/m with the mesh and the thickness.", "The cut leaves half of one plane on each side, and a face that ends in a whole plane can have very different values.", "The cut breaks 28.3 Pt–Pt (2.78 to 2.90 Å), 12.6 Pt–Ag (2.78 to 2.88 Å) and 6.3 Pt–Si (2.44 Å) bonds per nm², for the two new faces together.", "The slab is bare and stoichiometric. A learned potential (PET-OMat) chose its cut and starting positions, from which r²SCAN relaxed it. A reconstruction may have been missed, and no other thickness was tried.", "The values leave out spin–orbit coupling."], "values": {"surface_energy_J_per_m2": 1.71, "work_function_eV": 5.12, "tensile_surface_stress_averaged_over_directions_N_per_m": 1.3, "outer_atoms_move_out_from_slab_middle_A": {"Pt": -0.24}}, "structure": {"cell": {"a": 3.925, "c": 7.103}, "sites": [["Pt", "1a", 0, 0, 0], ["Pt", "4i", 0, 0.5, 0.2958], ["Ag", "1c", 0.5, 0.5, 0], ["Si", "1b", 0, 0, 0.5]], "relaxed_in": "r²SCAN", "starting_structure": "a calculated one from the Materials Project", "slab": {"atoms": 56, "thickness_A": 13.7, "surface_cell": {"a": 7.85, "b": 8.12, "gamma": 90.0}}}, "ground_state": {"method": "r²SCAN", "program": "dft", "energy_above_hull_meV_per_atom": 52, "magnetic_order": "none"}, "notes_on_the_results": {"notes": ["Another cut of this face gives 1.78 J/m², as the mean of its two sides."]}, "run_times": {"this_property": ["The learned potential PET-OMat, first guess at the structure, which DFT may not use (7 atoms): 11 s on 4 vCPUs (AMD EPYC).", "The learned potential PET-OMat, screening and relaxations of candidate slabs, 4 runs (at most 112 atoms): from 33 s (1 face) to 2.0 min (13 faces) on 16 vCPUs, summing to 4.3 min.", "r²SCAN relaxation in a fixed cell, 6 runs (cell with vacuum): from 18 s (28 atoms, 49 k-points, 4 steps) to 2.2 min (56 atoms, 25 k-points, 6 steps) on 16 vCPUs, summing to 7.0 min.", "r²SCAN single point, 8 runs: from 12 s (14 atoms, 833 k-points) to 1.9 min (28 atoms, 98 k-points, cell with vacuum) on 16 vCPUs, summing to 7.9 min.", "r²SCAN single point, 2 runs (7 atoms): 55 s (1,904 k-points) and 1.9 min (1,862 k-points) on 4 vCPUs (Intel Xeon).", "r²SCAN single point (14 atoms, 10×10×10 k-mesh): 26 s on 4 vCPUs (Intel Xeon 6975P-C).", "Together these used 5.3 vCPU-hours.", "These runs were for 6 cuts of its faces together."]}}